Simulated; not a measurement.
{"material": "amorphous SiZnO₃ on InGaAs₂", "family": "amorphous insulators on silicon, germanium and other cubic channels", "design": {"channel": "InGaAs2", "host": "Si", "guest": "Zn", "share": 0.5, "nitrogen": 0}, "what": "one periodic stack of amorphous SiZnO₃ and InGaAs₂(001), with two interfaces", "formula": "Ga24In24Zn34As40O114Si34", "method": "A stack is periodic, with two abrupt interfaces on InGaAs₂(001), and has no native oxide, interlayer, hydrogen or fixed charge. Both of the channel's faces end in Ga and In. The insulator has just enough extra anions to take the electrons of the faces' cut bonds. The channel is an unstrained, ordered cell of eight atoms, and not a random alloy. The insulator was melted and quenched between the faces by the learned potential PET-MAD, with every mass set to 25 u, under restraints that keep the channel whole, its back bonds free of anions, the anions apart and the film unpolarised. Then r²SCAN relaxed it for up to about eight steps at one k-point, with the channel's inner planes held, and lined up the two sides by the potentials at their atoms. The insulator's edges are medians over 6 cells of the glass alone, which PET-MAD quenched and r²SCAN relaxed. They are from PBE0 with 1/ε∞ of exact exchange, in one snapshot of PET-MAD's zero-point and 300 K vibrations. The channel's edges are HSE06's at r²SCAN's lattice, with the valence edge raised as spin–orbit coupling raises r²SCAN's. The code is our DFT code, but for the channel's lattice and spin–orbit shift and the glass's ε∞, which are VASP's.", "check_against_measurements": {"summary": "This method failed its check, against internal photoemission from one group on 12 channels and photoemission from seven groups on silicon. Between channels, a change in the insulator's conduction edge over the channel's valence edge was 0.68 eV off (root mean square), where 0.5 was allowed and predicting no change gives 0.70. A change of insulator was 0.69 eV off for electrons, against 0.64, and 0.87 for holes, against 0.92. Without silica, both were about twice as far off as predicting no change. Against internal photoemission, the conduction edges of insulators other than silica lay 0.5 eV too low on silicon, on average, and 0.5 eV too high on germanium. Barriers for holes were 0.7 eV too high on average, and Al₂O₃'s and HfO₂'s on silicon 0.9 to 2.3 eV too high. Nine of the alloy channels weren't compared, SiGe among them. The channel's gap, which the barrier for electrons subtracts, is unchecked, as are the density, the permittivity and the bonds.", "properties": {}}, "caveats": ["The potential feels no long-range field, and it sets where the ions near the interface end up, and so the interface's dipole. Melting eight pairs again in r²SCAN moved their mean barriers by up to 0.7 eV, and the standard errors leave that out.", "A stack has a gap if r²SCAN gives it over 0.3 eV at its one k-point. The others are averaged in, and the mean is unsound if they are the majority.", "By our own rule, a cell is partly crystallised if its cations' strongest Bragg peak is over half a perfect crystal's. Glassy ones have 0.15 to 0.4 of it, and some lie between.", "The hybrid's gaps of these glasses can miss those of real films by about 2 eV either way. Silica's is 9.9 eV against a measured 8.9 (Afanas'ev and Stesmans, 2000)."], "this_stack": {"electron_barrier_ev": 2.077, "hole_barrier_ev": 3.808, "r2scan_gap_at_one_k_point_ev": 1.253}, "mean_of_all_stacks": {"electron_barrier_ev": 2.108, "hole_barrier_ev": 3.777, "percent_with_a_gap": 100.0}, "partly_crystallised": false, "strongest_bragg_peak_of_the_cations": 0.139, "mean_atom_of_the_channel_faces": {"bonds_to_insulator_anions": 2.125, "bonds_to_insulator_cations": 0.125, "bonds_along_the_face": 0.0, "share_with_under_four_bonds": 0.0}, "largest_force_left_ev_angstrom": 0.119, "quench_ps": 15.0, "structure_from_learned_potential": {"lattice_angstrom": [[11.782, 0.0, 0.0], [0.0, 11.782, 0.0], [0.0, 0.0, 34.141]], "sites_fractional": [["Ga", 0.9894, 0.9816, 0.419], ["In", 0.266, 0.2747, 0.4297], ["Ga", 0.0299, 0.5166, 0.4233], ["In", 0.2226, 0.741, 0.4316], ["Ga", 0.5218, 0.0164, 0.4281], ["In", 0.7427, 0.2261, 0.4241], ["Ga", 0.4715, 0.4981, 0.4359], ["In", 0.7696, 0.7689, 0.4403], ["As", 0.1247, 0.3736, 0.3831], ["As", 0.387, 0.1288, 0.39], ["As", 0.116, 0.8639, 0.3809], ["As", 0.385, 0.6367, 0.3917], ["As", 0.614, 0.3839, 0.3935], ["As", 0.8893, 0.124, 0.3801], ["As", 0.6199, 0.8652, 0.3905], ["As", 0.8908, 0.6367, 0.3888], ["Ga", 0.0038, 0.2523, 0.3419], ["In", 0.2536, 0.0026, 0.3451], ["Ga", 0.9958, 0.7441, 0.3415], ["In", 0.2584, 0.508, 0.3445], ["Ga", 0.5035, 0.2557, 0.3463], ["In", 0.745, 0.9928, 0.3445], ["Ga", 0.5045, 0.7514, 0.3456], ["In", 0.7551, 0.5054, 0.3479], ["As", 0.1151, 0.125, 0.302], ["As", 0.385, 0.375, 0.302], ["As", 0.1151, 0.625, 0.302], ["As", 0.385, 0.875, 0.302], ["As", 0.6151, 0.125, 0.302], ["As", 0.885, 0.375, 0.302], ["As", 0.6151, 0.625, 0.302], ["As", 0.885, 0.875, 0.302], ["Ga", 0.0, 0.0, 0.2588], ["In", 0.25, 0.25, 0.2588], ["Ga", 0.0, 0.5, 0.2588], ["In", 0.25, 0.75, 0.2588], ["Ga", 0.5, 0.0, 0.2588], ["In", 0.75, 0.25, 0.2588], ["Ga", 0.5, 0.5, 0.2588], ["In", 0.75, 0.75, 0.2588], ["As", 0.1151, 0.375, 0.2157], ["As", 0.385, 0.125, 0.2157], ["As", 0.1151, 0.875, 0.2157], ["As", 0.385, 0.625, 0.2157], ["As", 0.6151, 0.375, 0.2157], ["As", 0.885, 0.125, 0.2157], ["As", 0.6151, 0.875, 0.2157], ["As", 0.885, 0.625, 0.2157], ["Ga", 0.0, 0.25, 0.1725], ["In", 0.25, 0.0, 0.1725], ["Ga", 0.0, 0.75, 0.1725], ["In", 0.25, 0.5, 0.1725], ["Ga", 0.5, 0.25, 0.1725], ["In", 0.75, 0.0, 0.1725], ["Ga", 0.5, 0.75, 0.1725], ["In", 0.75, 0.5, 0.1725], ["As", 0.1151, 0.125, 0.1294], ["As", 0.385, 0.375, 0.1294], ["As", 0.1151, 0.625, 0.1294], ["As", 0.385, 0.875, 0.1294], ["As", 0.6151, 0.125, 0.1294], ["As", 0.885, 0.375, 0.1294], ["As", 0.6151, 0.625, 0.1294], ["As", 0.885, 0.875, 0.1294], ["Ga", 0.9961, 0.0024, 0.0857], ["In", 0.2468, 0.2545, 0.0882], ["Ga", 0.9891, 0.511, 0.0862], ["In", 0.2449, 0.757, 0.0859], ["Ga", 0.5015, 0.0027, 0.0852], ["In", 0.7471, 0.2513, 0.0842], ["Ga", 0.5018, 0.4997, 0.0869], ["In", 0.7452, 0.7546, 0.0844], ["As", 0.1071, 0.3798, 0.0487], ["As", 0.3892, 0.1396, 0.047], ["As", 0.1138, 0.8861, 0.0407], ["As", 0.3866, 0.6286, 0.0468], ["As", 0.6204, 0.3874, 0.0411], ["As", 0.8756, 0.1147, 0.0406], ["As", 0.6203, 0.8865, 0.0375], ["As", 0.8876, 0.6439, 0.0398], ["Ga", 0.9977, 0.2508, 0.0075], ["In", 0.2497, 0.0256, 0.0052], ["Ga", 0.0172, 0.7679, 0.9901], ["In", 0.2211, 0.5269, 0.0106], ["Ga", 0.4889, 0.2713, 0.002], ["In", 0.7769, 0.9789, 0.9867], ["Ga", 0.5064, 0.7454, 0.0028], ["In", 0.7443, 0.5298, 0.9982], ["O", 0.6813, 0.6714, 0.5532], ["O", 0.7323, 0.4962, 0.851], ["O", 0.1012, 0.6293, 0.8186], ["Si", 0.023, 0.9248, 0.8363], ["O", 0.1332, 0.5238, 0.6332], ["O", 0.8587, 0.7164, 0.9016], ["Zn", 0.8771, 0.5149, 0.4953], ["O", 0.227, 0.6052, 0.7555], ["Zn", 0.0762, 0.6834, 0.6439], ["Si", 0.8359, 0.3569, 0.9377], ["Zn", 0.2505, 0.4807, 0.5984], ["O", 0.4967, 0.3215, 0.7021], ["Zn", 0.4931, 0.7241, 0.8558], ["O", 0.4977, 0.9723, 0.4793], ["O", 0.7686, 0.3252, 0.5826], ["O", 0.3126, 0.7769, 0.6298], ["Zn", 0.1619, 0.3613, 0.8065], ["O", 0.345, 0.9762, 0.9591], ["Zn", 0.7596, 0.5968, 0.8949], ["O", 0.1289, 0.2214, 0.7783], ["O", 0.5625, 0.0619, 0.8318], ["Si", 0.2824, 0.0799, 0.6878], ["Si", 0.5132, 0.5592, 0.7902], ["O", 0.2496, 0.0546, 0.5111], ["O", 0.8506, 0.6481, 0.8093], ["O", 0.8825, 0.769, 0.5342], ["Zn", 0.3867, 0.9275, 0.5131], ["Zn", 0.5035, 0.1588, 0.7272], ["O", 0.1398, 0.3209, 0.9357], ["O", 0.8212, 0.9627, 0.7269], ["O", 0.5716, 0.0354, 0.7562], ["Zn", 0.2436, 0.1277, 0.6013], ["Si", 0.4133, 0.7933, 0.5981], ["O", 0.143, 0.0843, 0.6903], ["O", 0.7091, 0.2204, 0.521], ["O", 0.4445, 0.2534, 0.8416], ["Si", 0.9368, 0.816, 0.9156], ["O", 0.4786, 0.5571, 0.8351], ["Si", 0.1862, 0.5788, 0.8511], ["O", 0.7085, 0.047, 0.9386], ["Si", 0.8653, 0.0042, 0.7694], ["O", 0.3752, 0.8086, 0.8348], ["Si", 0.3751, 0.4525, 0.9418], ["O", 0.1353, 0.8342, 0.6689], ["Zn", 0.659, 0.995, 0.4931], ["Si", 0.5053, 0.1494, 0.863], ["O", 0.6013, 0.466, 0.6213], ["O", 0.5246, 0.8322, 0.6235], ["Si", 0.2719, 0.8255, 0.6722], ["O", 0.8128, 0.4272, 0.7873], ["Zn", 0.026, 0.4189, 0.6564], ["O", 0.7346, 0.2695, 0.9479], ["O", 0.0668, 0.4564, 0.7731], ["O", 0.1404, 0.3027, 0.86], ["O", 0.8098, 0.0298, 0.5165], ["Zn", 0.0259, 0.1779, 0.5805], ["O", 0.7444, 0.8802, 0.5789], ["O", 0.6476, 0.597, 0.7856], ["O", 0.8837, 0.3398, 0.8936], ["O", 0.4469, 0.7373, 0.9524], ["O", 0.6093, 0.5243, 0.7072], ["O", 0.6504, 0.865, 0.8016], ["Si", 0.1251, 0.1808, 0.9399], ["O", 0.2635, 0.4829, 0.8297], ["Si", 0.4999, 0.4491, 0.7194], ["Zn", 0.7883, 0.7861, 0.7961], ["O", 0.3237, 0.3925, 0.9011], ["O", 0.9269, 0.3457, 0.9731], ["O", 0.7164, 0.079, 0.6133], ["O", 0.0793, 0.7456, 0.5919], ["O", 0.2788, 0.5438, 0.9528], ["Zn", 0.3993, 0.3862, 0.5121], ["O", 0.7157, 0.8916, 0.6548], ["O", 0.0611, 0.7797, 0.9337], ["Zn", 0.9167, 0.9086, 0.5043], ["O", 0.1248, 0.1597, 0.9874], ["Si", 0.1614, 0.9656, 0.489], ["Zn", 0.4082, 0.6046, 0.5325], ["Zn", 0.9923, 0.6657, 0.5573], ["O", 0.2608, 0.9149, 0.8917], ["O", 0.9601, 0.9011, 0.8775], ["O", 0.1049, 0.6386, 0.9873], ["O", 0.9469, 0.2078, 0.533], ["O", 0.0152, 0.663, 0.7463], ["Zn", 0.0997, 0.8928, 0.5767], ["Si", 0.766, 0.5439, 0.8077], ["Zn", 0.1607, 0.6479, 0.9324], ["O", 0.6066, 0.1057, 0.6816], ["O", 0.1305, 0.5105, 0.8895], ["O", 0.1396, 0.5972, 0.4543], ["Si", 0.6953, 0.3406, 0.5436], ["O", 0.4958, 0.4385, 0.7677], ["O", 0.0085, 0.1364, 0.9224], ["Zn", 0.6492, 0.9651, 0.7128], ["O", 0.5404, 0.1781, 0.9648], ["O", 0.7822, 0.4864, 0.9404], ["Si", 0.6152, 0.7929, 0.6567], ["Si", 0.0242, 0.1592, 0.7999], ["O", 0.4484, 0.6675, 0.5805], ["O", 0.9373, 0.2395, 0.8234], ["O", 0.9673, 0.4231, 0.4599], ["O", 0.3431, 0.1478, 0.7217], ["O", 0.3243, 0.9502, 0.6806], ["Zn", 0.6063, 0.6132, 0.5984], ["O", 0.426, 0.0666, 0.8899], ["O", 0.6535, 0.0881, 0.4439], ["O", 0.7719, 0.6177, 0.4691], ["Zn", 0.7336, 0.5181, 0.6686], ["Si", 0.5389, 0.6464, 0.9361], ["Si", 0.2478, 0.1941, 0.5192], ["Zn", 0.9243, 0.4104, 0.7447], ["Zn", 0.0868, 0.2107, 0.7216], ["O", 0.7358, 0.443, 0.5168], ["O", 0.5557, 0.2417, 0.6222], ["Zn", 0.0626, 0.9811, 0.6537], ["O", 0.8939, 0.8656, 0.9603], ["O", 0.8966, 0.8909, 0.4488], ["O", 0.8588, 0.4577, 0.6378], ["O", 0.3679, 0.3972, 0.4553], ["Si", 0.3214, 0.0192, 0.9154], ["O", 0.2334, 0.6909, 0.8752], ["O", 0.3201, 0.1497, 0.6471], ["O", 0.0974, 0.0324, 0.4546], ["O", 0.4969, 0.5521, 0.4892], ["Si", 0.6318, 0.0008, 0.7979], ["O", 0.7622, 0.0554, 0.7948], ["Si", 0.3413, 0.6302, 0.7321], ["Zn", 0.6424, 0.6765, 0.7308], ["O", 0.938, 0.7145, 0.6763], ["O", 0.856, 0.5313, 0.7124], ["Si", 0.8405, 0.3292, 0.6231], ["O", 0.3729, 0.8781, 0.5644], ["O", 0.3836, 0.5193, 0.7068], ["Si", 0.7767, 0.9557, 0.6169], ["O", 0.4483, 0.6539, 0.7625], ["O", 0.6951, 0.8343, 0.5012], ["Si", 0.8332, 0.163, 0.5112], ["Zn", 0.412, 0.4061, 0.848], ["Zn", 0.869, 0.8601, 0.6858], ["O", 0.3201, 0.7384, 0.7045], ["O", 0.3868, 0.3682, 0.9782], ["O", 0.3769, 0.2309, 0.5191], ["O", 0.76, 0.2598, 0.6545], ["O", 0.558, 0.3621, 0.555], ["Si", 0.6472, 0.1688, 0.9356], ["O", 0.2822, 0.499, 0.5394], ["O", 0.6224, 0.6462, 0.9755], ["O", 0.1859, 0.221, 0.5607], ["Si", 0.7483, 0.7881, 0.5425], ["O", 0.9296, 0.9052, 0.7982], ["O", 0.056, 0.0586, 0.8309], ["O", 0.9673, 0.2773, 0.619], ["Si", 0.2568, 0.8237, 0.8569], ["O", 0.0045, 0.5317, 0.5308], ["O", 0.9617, 0.1005, 0.7617], ["O", 0.8663, 0.2037, 0.467], ["O", 0.7994, 0.7383, 0.7343], ["O", 0.9053, 0.9543, 0.634], ["Si", 0.1, 0.5885, 0.773], ["O", 0.1746, 0.2556, 0.4838], ["O", 0.3895, 0.3812, 0.6109], ["O", 0.6093, 0.1953, 0.8906], ["Si", 0.6598, 0.1698, 0.6445], ["Si", 0.1827, 0.3793, 0.8958], ["O", 0.4907, 0.5168, 0.9288], ["O", 0.1415, 0.8554, 0.8314], ["Zn", 0.4034, 0.2825, 0.6595], ["Zn", 0.148, 0.5299, 0.5065], ["O", 0.1081, 0.0371, 0.6013], ["O", 0.6715, 0.6732, 0.6463], ["O", 0.5799, 0.8078, 0.7021], ["Si", 0.9029, 0.6571, 0.7187], ["O", 0.2495, 0.8625, 0.4772], ["O", 0.5997, 0.6838, 0.8956], ["Zn", 0.6523, 0.584, 0.5039], ["Zn", 0.826, 0.3552, 0.8408], ["O", 0.072, 0.9228, 0.5217], ["Zn", 0.9905, 0.2191, 0.8771], ["Si", 0.5265, 0.3675, 0.6026], ["O", 0.0062, 0.3345, 0.7034], ["Zn", 0.0104, 0.2825, 0.4827], ["O", 0.2338, 0.1258, 0.9189]]}, "structure_after_r2scan": {"lattice_angstrom": [[11.782, 0.0, 0.0], [0.0, 11.782, 0.0], [0.0, 0.0, 34.141]], "sites_fractional": [["Ga", 0.979, 0.9758, 0.4205], ["In", 0.2538, 0.2661, 0.4309], ["Ga", 0.0217, 0.5097, 0.4245], ["In", 0.213, 0.7341, 0.4335], ["Ga", 0.5097, 0.0116, 0.4297], ["In", 0.7329, 0.2181, 0.4246], ["Ga", 0.4608, 0.4901, 0.4368], ["In", 0.7594, 0.7607, 0.4401], ["As", 0.1182, 0.3701, 0.3837], ["As", 0.38, 0.1261, 0.3906], ["As", 0.1099, 0.8606, 0.3826], ["As", 0.3795, 0.6347, 0.3933], ["As", 0.6076, 0.3798, 0.3946], ["As", 0.8841, 0.121, 0.3812], ["As", 0.6121, 0.863, 0.3915], ["As", 0.8865, 0.6335, 0.3894], ["Ga", 0.9992, 0.2486, 0.3421], ["In", 0.249, 0.998, 0.3457], ["Ga", 0.9928, 0.7415, 0.3418], ["In", 0.2551, 0.5044, 0.3452], ["Ga", 0.4993, 0.2527, 0.3468], ["In", 0.7411, 0.9888, 0.3449], ["Ga", 0.5005, 0.7486, 0.3458], ["In", 0.7509, 0.5009, 0.3485], ["As", 0.1151, 0.125, 0.302], ["As", 0.385, 0.375, 0.302], ["As", 0.1151, 0.625, 0.302], ["As", 0.385, 0.875, 0.302], ["As", 0.6151, 0.125, 0.302], ["As", 0.885, 0.375, 0.302], ["As", 0.6151, 0.625, 0.302], ["As", 0.885, 0.875, 0.302], ["Ga", 0.0, 0.0, 0.2588], ["In", 0.25, 0.25, 0.2588], ["Ga", 0.0, 0.5, 0.2588], ["In", 0.25, 0.75, 0.2588], ["Ga", 0.5, 0.0, 0.2588], ["In", 0.75, 0.25, 0.2588], ["Ga", 0.5, 0.5, 0.2588], ["In", 0.75, 0.75, 0.2588], ["As", 0.1151, 0.375, 0.2157], ["As", 0.385, 0.125, 0.2157], ["As", 0.1151, 0.875, 0.2157], ["As", 0.385, 0.625, 0.2157], ["As", 0.6151, 0.375, 0.2157], ["As", 0.885, 0.125, 0.2157], ["As", 0.6151, 0.875, 0.2157], ["As", 0.885, 0.625, 0.2157], ["Ga", 0.0, 0.25, 0.1725], ["In", 0.25, 0.0, 0.1725], ["Ga", 0.0, 0.75, 0.1725], ["In", 0.25, 0.5, 0.1725], ["Ga", 0.5, 0.25, 0.1725], ["In", 0.75, 0.0, 0.1725], ["Ga", 0.5, 0.75, 0.1725], ["In", 0.75, 0.5, 0.1725], ["As", 0.1151, 0.125, 0.1294], ["As", 0.385, 0.375, 0.1294], ["As", 0.1151, 0.625, 0.1294], ["As", 0.385, 0.875, 0.1294], ["As", 0.6151, 0.125, 0.1294], ["As", 0.885, 0.375, 0.1294], ["As", 0.6151, 0.625, 0.1294], ["As", 0.885, 0.875, 0.1294], ["Ga", 0.9951, 0.0029, 0.086], ["In", 0.2457, 0.2547, 0.0885], ["Ga", 0.9896, 0.5095, 0.0862], ["In", 0.243, 0.7579, 0.0859], ["Ga", 0.5022, 0.9999, 0.0857], ["In", 0.7465, 0.2513, 0.0845], ["Ga", 0.5033, 0.4975, 0.0876], ["In", 0.7454, 0.7543, 0.0836], ["As", 0.1032, 0.3756, 0.0483], ["As", 0.3855, 0.1332, 0.0486], ["As", 0.1064, 0.8819, 0.0416], ["As", 0.3856, 0.6251, 0.0487], ["As", 0.6155, 0.3823, 0.0411], ["As", 0.8705, 0.1115, 0.0412], ["As", 0.616, 0.8833, 0.0366], ["As", 0.886, 0.6382, 0.0388], ["Ga", 0.9923, 0.2463, 0.0077], ["In", 0.244, 0.0203, 0.0074], ["Ga", 0.0114, 0.7593, 0.9908], ["In", 0.223, 0.5226, 0.0129], ["Ga", 0.4874, 0.2571, 0.0034], ["In", 0.7736, 0.9755, 0.9868], ["Ga", 0.4992, 0.7394, 0.0037], ["In", 0.738, 0.5243, 0.9986], ["O", 0.6669, 0.6625, 0.5547], ["O", 0.7155, 0.4847, 0.8525], ["O", 0.0837, 0.6159, 0.821], ["Si", 0.0114, 0.912, 0.8371], ["O", 0.1144, 0.51, 0.6352], ["O", 0.8275, 0.7188, 0.9031], ["Zn", 0.8605, 0.5051, 0.495], ["O", 0.2057, 0.5914, 0.757], ["Zn", 0.0564, 0.6694, 0.6447], ["Si", 0.8264, 0.351, 0.9383], ["Zn", 0.2288, 0.4682, 0.5988], ["O", 0.475, 0.3098, 0.7031], ["Zn", 0.4745, 0.7068, 0.8582], ["O", 0.4839, 0.9634, 0.4805], ["O", 0.7492, 0.3155, 0.5847], ["O", 0.2943, 0.7636, 0.6308], ["Zn", 0.1435, 0.3493, 0.8078], ["O", 0.3344, 0.9646, 0.9608], ["Zn", 0.7434, 0.589, 0.8951], ["O", 0.1162, 0.2094, 0.7791], ["O", 0.5572, 0.0483, 0.8353], ["Si", 0.2637, 0.0665, 0.6886], ["Si", 0.4934, 0.5464, 0.7914], ["O", 0.2358, 0.0485, 0.5137], ["O", 0.8324, 0.6338, 0.8101], ["O", 0.8676, 0.7631, 0.5367], ["Zn", 0.3734, 0.9215, 0.5151], ["Zn", 0.4845, 0.1486, 0.7286], ["O", 0.1317, 0.307, 0.9371], ["O", 0.8056, 0.9507, 0.7286], ["O", 0.5586, 0.0314, 0.7585], ["Zn", 0.2286, 0.1079, 0.601], ["Si", 0.3948, 0.7866, 0.5993], ["O", 0.1243, 0.0709, 0.6917], ["O", 0.6949, 0.2134, 0.522], ["O", 0.4333, 0.2372, 0.8422], ["Si", 0.921, 0.805, 0.9166], ["O", 0.4615, 0.5423, 0.8365], ["Si", 0.1717, 0.5646, 0.8525], ["O", 0.714, 0.0421, 0.9369], ["Si", 0.8524, 0.9924, 0.7706], ["O", 0.3624, 0.7949, 0.836], ["Si", 0.3666, 0.4334, 0.9425], ["O", 0.1155, 0.8209, 0.6699], ["Zn", 0.6471, 0.9864, 0.4936], ["Si", 0.4933, 0.1353, 0.8651], ["O", 0.5812, 0.4575, 0.6225], ["O", 0.5037, 0.8254, 0.626], ["Si", 0.2519, 0.812, 0.673], ["O", 0.7922, 0.413, 0.7886], ["Zn", 0.0071, 0.4057, 0.6583], ["O", 0.7228, 0.2664, 0.9483], ["O", 0.0443, 0.444, 0.7758], ["O", 0.1295, 0.2883, 0.8613], ["O", 0.7967, 0.0226, 0.519], ["Zn", 0.0107, 0.1705, 0.5819], ["O", 0.725, 0.8696, 0.5812], ["O", 0.6277, 0.5843, 0.7869], ["O", 0.874, 0.331, 0.8943], ["O", 0.431, 0.7217, 0.9546], ["O", 0.5878, 0.5129, 0.7085], ["O", 0.6398, 0.8566, 0.8004], ["Si", 0.1148, 0.1673, 0.9411], ["O", 0.2483, 0.4695, 0.8303], ["Si", 0.4788, 0.4369, 0.7204], ["Zn", 0.7749, 0.7739, 0.797], ["O", 0.3144, 0.3768, 0.9014], ["O", 0.917, 0.3401, 0.9739], ["O", 0.6984, 0.0682, 0.6153], ["O", 0.0613, 0.7326, 0.593], ["O", 0.2676, 0.5216, 0.9538], ["Zn", 0.4005, 0.3756, 0.5112], ["O", 0.6963, 0.8814, 0.657], ["O", 0.0404, 0.7514, 0.9331], ["Zn", 0.9026, 0.9006, 0.5053], ["O", 0.1167, 0.1489, 0.9887], ["Si", 0.1488, 0.9589, 0.4912], ["Zn", 0.3862, 0.5931, 0.5342], ["Zn", 0.9734, 0.6536, 0.5581], ["O", 0.249, 0.8973, 0.894], ["O", 0.9514, 0.8884, 0.8786], ["O", 0.1256, 0.6522, 0.9913], ["O", 0.9311, 0.2038, 0.535], ["O", 0.9945, 0.6499, 0.7483], ["Zn", 0.0796, 0.8803, 0.5781], ["Si", 0.7462, 0.5306, 0.8088], ["Zn", 0.1618, 0.6403, 0.9348], ["O", 0.5871, 0.0951, 0.683], ["O", 0.1202, 0.4957, 0.8911], ["O", 0.129, 0.5906, 0.4564], ["Si", 0.6801, 0.3327, 0.5449], ["O", 0.476, 0.4259, 0.7688], ["O", 0.9958, 0.1263, 0.9246], ["Zn", 0.6312, 0.9558, 0.715], ["O", 0.5466, 0.1538, 0.9707], ["O", 0.7757, 0.4816, 0.9406], ["Si", 0.5943, 0.784, 0.6587], ["Si", 0.0123, 0.1468, 0.8009], ["O", 0.4333, 0.6642, 0.5802], ["O", 0.9264, 0.2278, 0.8246], ["O", 0.9545, 0.4155, 0.4602], ["O", 0.3248, 0.134, 0.7225], ["O", 0.3045, 0.9365, 0.6815], ["Zn", 0.5884, 0.605, 0.5993], ["O", 0.4133, 0.0508, 0.891], ["O", 0.6398, 0.0845, 0.4463], ["O", 0.7564, 0.6112, 0.4701], ["Zn", 0.7122, 0.5067, 0.6698], ["Si", 0.5251, 0.6332, 0.9381], ["Si", 0.2336, 0.1889, 0.5211], ["Zn", 0.904, 0.3971, 0.7461], ["Zn", 0.0684, 0.197, 0.7226], ["O", 0.7204, 0.436, 0.5187], ["O", 0.5376, 0.2319, 0.6233], ["Zn", 0.0437, 0.969, 0.6548], ["O", 0.8909, 0.8612, 0.9612], ["O", 0.8841, 0.8848, 0.4499], ["O", 0.8393, 0.4465, 0.64], ["O", 0.3589, 0.387, 0.4555], ["Si", 0.3093, 0.0038, 0.9167], ["O", 0.2216, 0.6766, 0.8763], ["O", 0.3002, 0.1357, 0.6477], ["O", 0.0852, 0.0264, 0.4569], ["O", 0.481, 0.5365, 0.4924], ["Si", 0.6213, 0.9925, 0.7993], ["O", 0.7517, 0.0469, 0.7963], ["Si", 0.3197, 0.6176, 0.7335], ["Zn", 0.623, 0.6659, 0.7321], ["O", 0.9195, 0.7, 0.6779], ["O", 0.8341, 0.5183, 0.7144], ["Si", 0.8214, 0.3183, 0.625], ["O", 0.3541, 0.8766, 0.5672], ["O", 0.3618, 0.5065, 0.7085], ["Si", 0.7581, 0.9448, 0.6189], ["O", 0.4264, 0.6407, 0.7642], ["O", 0.6811, 0.8267, 0.5029], ["Si", 0.8194, 0.1556, 0.5128], ["Zn", 0.3974, 0.3891, 0.848], ["Zn", 0.8486, 0.8452, 0.6876], ["O", 0.2985, 0.7251, 0.7058], ["O", 0.3828, 0.3457, 0.9774], ["O", 0.3627, 0.2255, 0.5219], ["O", 0.7403, 0.2495, 0.6565], ["O", 0.5419, 0.3534, 0.5561], ["Si", 0.6428, 0.1586, 0.9371], ["O", 0.2615, 0.4915, 0.542], ["O", 0.6116, 0.6375, 0.9767], ["O", 0.1709, 0.2116, 0.563], ["Si", 0.7326, 0.7799, 0.5441], ["O", 0.9165, 0.893, 0.7994], ["O", 0.044, 0.0457, 0.8317], ["O", 0.948, 0.2656, 0.6214], ["Si", 0.2442, 0.8098, 0.8581], ["O", 0.9863, 0.5197, 0.5318], ["O", 0.9493, 0.088, 0.7628], ["O", 0.8539, 0.1947, 0.4686], ["O", 0.7805, 0.7262, 0.7352], ["O", 0.8862, 0.9418, 0.6364], ["Si", 0.0793, 0.5758, 0.7752], ["O", 0.1612, 0.2498, 0.4856], ["O", 0.3714, 0.3708, 0.6122], ["O", 0.5906, 0.1863, 0.8941], ["Si", 0.6406, 0.1595, 0.6459], ["Si", 0.1727, 0.3653, 0.897], ["O", 0.4807, 0.5025, 0.9311], ["O", 0.13, 0.8424, 0.8324], ["Zn", 0.3835, 0.2684, 0.6599], ["Zn", 0.131, 0.5212, 0.508], ["O", 0.0888, 0.0254, 0.6025], ["O", 0.6497, 0.6637, 0.6483], ["O", 0.5604, 0.7984, 0.7043], ["Si", 0.8835, 0.6432, 0.7201], ["O", 0.2367, 0.8553, 0.48], ["O", 0.5823, 0.671, 0.8971], ["Zn", 0.637, 0.5774, 0.505], ["Zn", 0.815, 0.3453, 0.8418], ["O", 0.0579, 0.915, 0.5234], ["Zn", 0.9779, 0.2067, 0.8786], ["Si", 0.5079, 0.3577, 0.6036], ["O", 0.9875, 0.3215, 0.7054], ["Zn", 0.997, 0.2749, 0.4836], ["O", 0.2202, 0.1093, 0.9193]]}, "definitions": "The barrier for holes is the channel's valence edge less the insulator's, and that for electrons is the insulator's conduction edge less the channel's. By our own rule, the glass's valence edge passes over one filled level for every 20 anions, which in oxides usually puts it 0.2 to 0.7 eV under the highest, and with nitrogen can put it further. Its conduction edge passes over up to as many empty levels that are spread over fewer than ten atoms.", "run_times": ["r²SCAN and HSE06 on the channel's crystal in our DFT code (8 atoms): 279 s on 16 vCPUs (AMD EPYC).", "melt, quench and vibrations of the glass with PET-MAD, 6 runs (125 atoms): 3,108 to 3,259 s each on 4 vCPUs (AMD EPYC).", "r²SCAN relaxation of the glass in our DFT code, 6 runs (125 atoms): 172 to 608 s each on 16 vCPUs (AMD EPYC, Intel Xeon).", "levels of the glass in our DFT code, once with HSE06 and twice with dielectric-dependent PBE0, 6 runs (125 atoms): 510 to 662 s each on 16 vCPUs (AMD EPYC, Intel Xeon).", "melt and quench of the insulator on the channel with PET-MAD, 10 runs (270 atoms): 657 to 1,672 s each on 16 vCPUs (AMD EPYC, Intel Xeon).", "r²SCAN relaxation of the stack in our DFT code, 10 runs (270 atoms): 278 to 545 s each on 16 vCPUs (AMD EPYC, Intel Xeon)."]}